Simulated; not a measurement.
{"what": "Modifying a surface, as before an etch: O replaced by 2 F, on bare MgO(100)", "coverage": "16 exchanges in the cell, which is 11.4 per nm², or 1 for each (1×1) cell of the unreconstructed face", "series": "The coverage changes, through 1, 4, 8, 12 and 16 in the cell.", "method": "Plane-wave PAW DFT in our DFT code, with a smooth cutoff centred on 570 eV, a Γ-centred 2×2 mesh, a dipole correction, and Gaussian smearing of 0.02 eV, extrapolated to zero. Slabs and gases were relaxed in r²SCAN+rVV10. RPBE, rev-vdW-DF2 and HSE06 are single points on the r²SCAN+rVV10 structures and lattice, and of those only rev-vdW-DF2 has dispersion. The cell keeps the untreated lattice, so a modified layer can be strained. Energies have no zero-point, thermal or spin–orbit terms, and none is a barrier. Each slab's energy had a search for lower electronic states, spin-polarised ones included (a lighter one in HSE06). Each gas is the lowest of a few shapes, in each functional's own lowest spin, which needn't be the measured ground state.", "starting_surface": "Mg₄₈O₄₈, over 140.8 Å². The slab was cut from the bulk crystal, with 3 planes, of which the lowest is held. Its back is bare and relaxed.", "search": "Basin hopping with short anneals, on the learned potentials PET-MAD-XS and PET-MAD-S (1.6), which have no spin, tried 35,708 structures, with the added atoms on the surface, in its bonds and beneath it. From the lowest, 200 more were tried on another learned potential. The lowest structures at a lower coverage (repeated at other sites) were also tried here, first on a learned potential. The surface's own atoms could move, but none was added or lost beyond the exchange, which fixes only the net composition. A structure didn't count if a molecule had come off, if two like added atoms had bonded, if one lay among the held atoms, or if it stood over 6 Å above the starting top. DFT calculated 21 of them and relaxed 21, with PET-MAD-S choosing the optimiser's steps. The lowest in this cell needn't be the real surface's form, nor one that it can reach.", "known_errors": "This surface's values haven't been checked against measurements. On elemental metals, r²SCAN+rVV10 overbound 14 measured adatoms by a mean 12% of their bonds (0.41 eV), and RPBE erred by 5%. Against nine measured enthalpies of reactions among main-group gases, the bare electronic energies were off by a mean 2% (0.16 eV) in r²SCAN+rVV10, 8% in RPBE, 5% in rev-vdW-DF2 and 2% in HSE06. Against four of tungsten's fluorides, which also lack spin–orbit coupling, r²SCAN+rVV10 overbound by a mean 7% (0.9 eV). Removal energies haven't been checked against measurements, and aren't etch rates. They can jump by several eV between coverages, with how well the hole heals. Of about 1,600 whose remaining atoms another calculation also reached, a fifth were over 10% lower with the rest in its lowest known form. RPBE's removal energies can be far below the others'. In one test each on Si, TiN and HfO₂, relaxing the slabs in RPBE at its own volume raised them by 1, 5 and 19% (up to 0.65 eV), which closed under a fifth of that difference. A second search, twice as hard and from another seed, ended over 0.05 eV a cell above or below the first in 3 of 78 plain overlayers, and in 33 of 76 rebuilt layers. Those 33 differed by a median 3% of the mean reaction energy (0.04 eV), and four by over 10%. On the same structures and one k-point, VASP differed from our DFT code by a mean 0.7% in both 173 reaction energies (0.01 eV) and 100 removal energies (0.03 eV). Lower structures can still have been missed. A rebuilt layer's shift of levels depends on the structure that its search ended in, which all the methods share. In 76 such layers a second search moved it by a mean 22% (0.24 eV) in r²SCAN+rVV10, and by up to 2 eV, with a change of sign. It moved 78 plain overlayers' shifts by a mean 4%, and seven of those by 0.05 to 0.5 eV.", "doubts": ["Some of these results are doubtful; see the notes after them."], "lowest_structure_in_r²SCAN+rVV10": "Back bonds broken in the cell, besides those of the atoms that were exchanged: 12. Added atoms that lie beneath a neighbour: 12. Atoms other than H, N, O, S and halogens that lie over 1.2 Å from the starting places that they best match: 12 Mg (up to 2.6 Å; 4 lifted by over 1.5 Å, and at most 1.8). With so many moved, another matching of the atoms could give far fewer broken and new bonds.", "reaction_energies_eV (negative is downhill)": [{"reaction": "O(surface) + 2 HF(g) → 2 F(surface) + H₂O(g)", "mean_from_the_starting_surface": {"r²SCAN+rVV10": -2.23, "RPBE": -1.88, "rev-vdW-DF2": -2.03, "HSE06": -2.05}, "methods_on_its_sign": "they agree", "mean_from_12_to_16_in_the_cell": {"r²SCAN+rVV10": -1.74, "RPBE": -1.47, "rev-vdW-DF2": -1.61, "HSE06": -1.59}}, {"reaction": "O(surface) + F₂(g) → 2 F(surface) + 1/2 O₂(g)", "mean_from_the_starting_surface": {"r²SCAN+rVV10": -5.37, "RPBE": -4.92, "rev-vdW-DF2": -5.03, "HSE06": -5.25}, "methods_on_its_sign": "they agree"}], "taking_off_an_atom": {"about": "The energy to take one atom of the surface into the gas, alone or with ligands from within 5 Å. PET-MAD-S ranked up to 12 unlike atoms that have enough within that reach, mostly with only their own and the nearest others, and DFT relaxed what the easiest of those left behind. That had no further search, so each value is an upper bound on its reaction's energy in this cell. A lone atom was taken from a modified site. Bonds and moves are net changes, since a like atom can drop into the hole. Only these products were tried.", "from_this_surface": [{"leaves_as": "MgF₂(g)", "its_unpaired_electrons_in_r²SCAN+rVV10": 0, "energy_eV": {"r²SCAN+rVV10": 5.8, "RPBE": 4.27, "rev-vdW-DF2": 5.16, "HSE06": 5.1}, "methods_on_the_sign": "they agree", "bonds_cut": {"Mg–F": 6}, "net_bonds_gained_by_the_rest": {"Mg–F": 1}, "its_ligands": "It had 2 of its 2 ligands already.", "atoms_tried": 4, "largest_move_of_the_rest_Å": 0.55}]}, "the_modified_layer": {"about": "All in r²SCAN+rVV10, as means over each group. For the surface's own atoms, two numbers are the values before and after the modification. Bonds are judged by distance. A back bond joins two of the starting surface's atoms, other than H and terminal groups, and counts as broken once it's 25% longer or another atom has gone into it. ICOHP (more negative for a stronger covalent bond, and not a bond energy) and the bond order ICOBI come from our DFT code's own, still provisional projection, and compare only between bonds of the same elements. Bader's charges are left out where their basins are in doubt. Löwdin's depend on the projection, and show only trends.", "added_atoms": [{"atoms": "12 F, bonded to 3 Mg, with at least one of those over 0.6 Å above it", "height_over_those_Å": 0.08, "Bader_charge_e": -0.92, "Löwdin_charge_e": -0.78, "F–Mg": {"length_Å": 1.988, "range_Å": [1.91, 2.17], "ICOHP_eV": -1.2, "ICOBI": 0.1}}, {"atoms": "12 F, bonded to 3 Mg", "height_over_those_Å": 0.69, "Bader_charge_e": -0.9, "Löwdin_charge_e": -0.78, "F–Mg": {"length_Å": 2.023, "range_Å": [1.96, 2.2], "ICOHP_eV": -1.16, "ICOBI": 0.1}}, {"atoms": "4 F, bonded to 2 Mg", "height_over_those_Å": 0.77, "Bader_charge_e": -0.89, "Löwdin_charge_e": -0.8, "F–Mg": {"length_Å": 1.861, "ICOHP_eV": -1.62, "ICOBI": 0.14}}, {"atoms": "4 F, bonded to 5 Mg", "height_over_those_Å": 0.3, "Bader_charge_e": -0.95, "Löwdin_charge_e": -0.76, "F–Mg": {"length_Å": 2.165, "range_Å": [2.02, 2.25], "ICOHP_eV": -0.82, "ICOBI": 0.07}}], "lowest_and_highest_added_atom_over_the_starting_top_Å": [-2.19, 2.24], "mean_distance_to_the_nearest_like_added_atom_Å": {"F": 2.58}, "the_surface's_atoms": [{"atoms": "8 Mg, bonded to 1 F of the added atoms", "rise_Å": 0.11, "Bader_charge_e": [1.74, 1.75], "change_of_Löwdin_charge_e": 0.01, "back_bonds_an_atom": {"before": 5.5, "kept": 4.5, "lost_in_the_exchange": 1.0}, "kept_back_bonds": {"to": "O", "length_Å": [2.103, 2.115], "ICOHP_eV": [-1.43, -1.44], "ICOBI": [0.16, 0.169]}}, {"atoms": "12 Mg, bonded to 2 F of the added atoms", "rise_Å": 0.02, "Bader_charge_e": [1.74, 1.75], "change_of_Löwdin_charge_e": 0.04, "back_bonds_an_atom": {"before": 6.0, "kept": 4.0, "lost_in_the_exchange": 2.0}, "kept_back_bonds": {"to": "O", "length_Å": [2.103, 2.087], "ICOHP_eV": [-1.42, -1.49], "ICOBI": [0.147, 0.161]}}, {"atoms": "12 Mg, bonded to 4 F of the added atoms", "rise_Å": 0.79, "Bader_charge_e": [1.74, 1.78], "change_of_Löwdin_charge_e": 0.07, "back_bonds_an_atom": {"before": 5.0, "kept": 1.3, "broken": 0.7, "lost_in_the_exchange": 3.0}, "kept_back_bonds": {"to": "O", "length_Å": [2.094, 2.01], "ICOHP_eV": [-1.36, -1.66], "ICOBI": [0.159, 0.195]}}, {"atoms": "4 lifted Mg, bonded to 5 F of the added atoms", "rise_Å": 1.84, "Bader_charge_e": [1.74, 1.79], "change_of_Löwdin_charge_e": 0.12, "back_bonds_an_atom": {"before": 5.0, "kept": 0.0, "broken": 1.0, "lost_in_the_exchange": 4.0}}], "broken_back_bonds_in_the_cell": 12}, "levels_eV": {"about": "The edges are the highest filled and lowest empty levels on the mesh, from the vacuum over the top face. The whole slab's are often states of its untreated back, so the upper half's take only levels with a third or more of their weight above about the starting slab's middle, and can jump by 1 eV or more as a level crosses that share. They are a thin slab's, which may be surface states, and aren't the bulk's ionisation energy or electron affinity.", "edges": {"r²SCAN+rVV10": {"before": {"whole_slab": [-5.46, -1.36], "upper_half": [-5.46, -1.36]}, "after": {"whole_slab": [-6.54, -2.31], "upper_half": [-6.87, -1.33]}}, "HSE06": {"before": {"whole_slab": [-6.11, -1.23], "upper_half": [-6.11, -1.23]}, "after": {"whole_slab": [-7.34, -2.29], "upper_half": [-7.83, -1.26]}}}, "rise_of_the_vacuum_level_over_the_held_atoms'_potential": {"r²SCAN+rVV10": 1.04, "RPBE": 1.02, "rev-vdW-DF2": 0.96, "HSE06": 1.17}}, "other_structures": {"others_that_r²SCAN+rVV10_relaxed_to_within_0.01_to_0.2_eV_a_cell": 4, "some_with_other_sites_or_bonds (which needn't be the next lowest)": [{"r²SCAN+rVV10_energy_above_this_one_eV_a_cell": 0.09, "added_atoms": "16 F bonded to 3 Mg; 8 F bonded to 2 Mg; 8 F bonded to 4 Mg, with at least one of those over 0.6 Å above it. Broken bonds of the surface's own: 8."}, {"r²SCAN+rVV10_energy_above_this_one_eV_a_cell": 0.09, "added_atoms": "9 F bonded to 2 Mg; 9 F bonded to 3 Mg, with at least one of those over 0.6 Å above it; 8 F bonded to 3 Mg; 3 F bonded to 4 Mg; 2 F bonded to 4 Mg, with at least one of those over 0.6 Å above it; 1 F bonded to 5 Mg. Broken bonds of the surface's own: 7."}]}, "structure": {"about": "Relaxed in r²SCAN+rVV10, in Cartesian Å, and without its 0 deepest atoms.", "cell": [[11.866, 0.0, 0.0], [0.0, 11.866, 0.0], [0.0, 0.0, 24.0]], "added": ["F 2.70 8.97 8.48", "F 8.63 3.03 8.48", "F 2.70 3.03 8.48", "F 8.63 8.96 8.48", "F 3.52 6.19 8.24", "F 9.46 6.19 8.23", "F 9.46 0.26 8.23", "F 3.52 0.26 8.23", "F 0.06 7.94 8.08", "F 0.06 2.01 8.08", "F 5.99 7.94 8.08", "F 1.06 11.51 8.08", "F 5.99 2.01 8.08", "F 1.06 5.58 8.08", "F 6.99 11.51 8.08", "F 7.00 5.58 8.08", "F 7.39 1.51 6.14", "F 1.46 7.44 6.14", "F 1.46 1.51 6.14", "F 7.39 7.45 6.14", "F 4.52 7.48 6.07", "F 10.45 7.48 6.07", "F 10.45 1.55 6.07", "F 4.52 1.55 6.06", "F 1.54 4.14 6.05", "F 7.47 10.07 6.05", "F 1.54 10.07 6.05", "F 7.47 4.14 6.05", "F 2.95 2.94 4.06", "F 8.89 2.94 4.06", "F 2.95 8.87 4.06", "F 8.89 8.87 4.06"], "others": ["Mg 1.94 7.33 8.04", "Mg 7.87 1.40 8.04", "Mg 1.94 1.40 8.04", "Mg 7.87 7.33 8.04", "Mg 2.86 4.53 7.38", "Mg 8.80 4.53 7.38", "Mg 2.87 10.46 7.38", "Mg 8.80 10.46 7.37", "Mg 5.27 6.13 7.26", "Mg 11.20 0.20 7.26", "Mg 11.20 6.13 7.26", "Mg 5.27 0.20 7.26", "O 4.57 4.50 6.40", "O 4.57 10.43 6.40", "O 10.50 10.43 6.40", "O 10.50 4.50 6.40", "Mg 11.76 8.94 6.33", "Mg 5.83 3.01 6.33", "Mg 11.76 3.01 6.33", "Mg 5.83 8.94 6.33", "Mg 4.47 4.57 4.35", "Mg 10.40 4.57 4.35", "Mg 10.40 10.51 4.35", "Mg 4.47 10.51 4.35", "O 11.84 8.89 4.18", "O 5.91 2.96 4.18", "O 5.91 8.89 4.18", "O 11.84 2.96 4.18", "Mg 7.37 1.38 4.18", "Mg 1.43 7.32 4.18", "Mg 1.43 1.38 4.18", "Mg 7.37 7.32 4.18", "Mg 1.42 10.46 4.12", "Mg 7.35 4.53 4.12", "Mg 1.42 4.53 4.12", "Mg 7.35 10.46 4.12", "Mg 10.40 7.33 4.12", "Mg 4.47 7.33 4.12", "Mg 10.40 1.39 4.12", "Mg 4.47 1.39 4.12", "O 2.94 5.92 4.07", "O 2.94 11.86 4.07", "O 8.87 5.92 4.07", "O 8.87 11.86 4.07", "O 5.93 5.94 4.07", "O 11.86 0.00 4.06", "O 11.86 5.93 4.06", "O 5.93 0.00 4.06", "Mg 11.85 11.86 2.04", "Mg 11.85 2.96 2.04", "Mg 11.85 5.93 2.04", "Mg 11.85 8.89 2.04", "Mg 2.95 11.86 2.04", "Mg 2.95 2.96 2.04", "Mg 2.95 5.93 2.04", "Mg 2.95 8.89 2.04", "Mg 5.91 11.86 2.04", "Mg 5.91 2.96 2.04", "Mg 5.91 5.93 2.04", "Mg 5.91 8.89 2.04", "Mg 8.88 11.86 2.04", "Mg 8.88 2.96 2.04", "Mg 8.88 5.93 2.04", "Mg 8.88 8.89 2.04", "O 1.46 1.48 2.00", "O 1.46 4.44 2.00", "O 1.46 7.41 2.00", "O 1.46 10.37 2.00", "O 4.43 1.48 2.00", "O 4.43 4.44 2.00", "O 4.43 7.41 2.00", "O 4.43 10.37 2.00", "O 7.40 1.48 2.00", "O 7.40 4.44 2.00", "O 7.40 7.41 2.00", "O 7.40 10.37 2.00", "O 10.36 1.48 2.00", "O 10.36 4.44 2.00", "O 10.36 7.41 2.00", "O 10.36 10.37 2.00"]}, "notes_on_the_results": {"doubts": ["An added atom is bonded to a held one, so the slab is thin for this layer."]}, "run_times": ["r²SCAN+rVV10 relaxation of the starting surface in our DFT code, with other functionals' single points (96 atoms): 592 s on 16 vCPUs (AMD EPYC).", "r²SCAN+rVV10 relaxations of a gas in our DFT code, with other functionals' single points, 5 runs (2 to 3 atoms): 143 to 1,851 s each on 8 vCPUs (AMD EPYC, Intel Xeon).", "relaxations with the treatment undone, on the learned potential PET-MAD-S (1.6): 93 s on 16 vCPUs (Intel Xeon).", "HSE06 single points in our DFT code, from r²SCAN+rVV10's states, 2 runs (96 to 109 atoms): 1,001 to 2,191 s each on 32 vCPUs (AMD EPYC 9755, Intel Xeon).", "basin hopping on the learned potentials PET-MAD-XS and PET-MAD-S (1.6), 2 runs (112 atoms): 2,452 to 3,357 s each on 16 vCPUs (AMD EPYC).", "random changes to structures, with no calculation: 8 s on 4 vCPUs (AMD EPYC).", "relaxations with a learned potential, and not DFT, 2 runs (112 atoms): 1 to 39 s each on one shared H100.", "r²SCAN+rVV10 relaxations of a coverage's candidates in our DFT code, with other functionals' single points, 2 runs (112 atoms): 721 to 4,470 s each on 16 vCPUs (Intel Xeon 6975P-C).", "r²SCAN+rVV10 relaxations of the surfaces that products leave behind, in our DFT code, with other functionals' single points (109 atoms): 298 s on 16 vCPUs (AMD EPYC)."]}